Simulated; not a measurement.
{"series": "Substitutes for C, and its vacancy, at the Lomer edge dislocation in diamond", "what_changes": "the defect", "about": "These values are gathered from the members' own records, and the series may have further members that aren't given here. A pair of members is compared in the methods that have both. The methods disagree on it if two put it in opposite orders, each by more than any stated margin, and it's otherwise too close to tell if one is within that margin. Signs are counted likewise. A percentage is null where the mean size is within the margin. Agreement between methods doesn't show that they're right.", "quantities": [{"quantity": "the binding energy at the best place found, with the Fermi level at mid-gap unless a note says otherwise, in eV (positive for attraction)", "methods_and_checks": ["Plane-wave PAW DFT, on periodic arrays of dislocations 1 to 4 nm apart. r²SCAN relaxed the structures, and the other methods are single points. This kind of calculation missed its small check against measurements. In Si, r²SCAN binds neutral O 44% and neutral B 90% more strongly than measured, and neutral Au 53% more weakly, though measurements average over sites. A weaker check of sites, mostly against images of nitride alloys, passed with 9 of 10: in eight cases in GaN, AlN and diamond (four from one experiment) r²SCAN puts the solute on the observed side of the core, as its size alone would, and in GaN it picks the dislocation that gathers more Al, but not the one that gathers more Mg. Binding energies in other hosts, and the charge levels, are unchecked."], "members": [{"member": "vacancy", "note": "Its charge is −1 at the core and −1 in the perfect crystal. Its record lists doubts.", "r²SCAN": 2.34, "HSE06": 2.48, "dielectric-dependent r²SCAN hybrid": 2.47}, {"member": "B", "note": "Its charge is −1 at the core and −1 in the perfect crystal. Its record lists doubts.", "r²SCAN": 1.56, "HSE06": 1.63, "dielectric-dependent r²SCAN hybrid": 1.64}, {"member": "N", "note": "Its charge is 0 at the core and +1 in the perfect crystal. Its record lists other doubts."}, {"member": "O", "note": "Its record lists doubts.", "r²SCAN": 4.18, "HSE06": 4.34, "dielectric-dependent r²SCAN hybrid": 4.36}, {"member": "Al", "note": "Its charge is −1 at the core and −1 in the perfect crystal. Its record lists doubts.", "r²SCAN": 6.0, "HSE06": 6.09, "dielectric-dependent r²SCAN hybrid": 6.14}, {"member": "Si", "note": "Its record lists doubts.", "r²SCAN": 4.44, "HSE06": 4.52, "dielectric-dependent r²SCAN hybrid": 4.54}, {"member": "S", "note": "Its charge is 0 at the core and +1 in the perfect crystal. Its record lists doubts.", "r²SCAN": 5.86, "HSE06": 5.84, "dielectric-dependent r²SCAN hybrid": 5.87}, {"member": "Ti", "note": "Its record lists doubts.", "r²SCAN": 6.96, "HSE06": 7.02, "dielectric-dependent r²SCAN hybrid": 7.12}, {"member": "Co", "note": "Its charge is −1 at the core and 0 in the perfect crystal. Its record lists doubts.", "r²SCAN": 5.01, "HSE06": 5.4, "dielectric-dependent r²SCAN hybrid": 5.48}, {"member": "Ni", "note": "Its charge is −1 at the core and −1 in the perfect crystal. Its record lists doubts.", "r²SCAN": 5.96, "HSE06": 6.09, "dielectric-dependent r²SCAN hybrid": 6.06}, {"member": "Ge", "note": "Its record lists doubts.", "r²SCAN": 5.52, "HSE06": 5.6, "dielectric-dependent r²SCAN hybrid": 5.62}, {"member": "As", "note": "Its charge is +1 at the core and +1 in the perfect crystal. Its record lists doubts.", "r²SCAN": 4.98, "HSE06": 4.99, "dielectric-dependent r²SCAN hybrid": 5.03}, {"member": "Sn", "note": "Its record lists doubts.", "r²SCAN": 8.83, "HSE06": 8.79, "dielectric-dependent r²SCAN hybrid": 8.93}, {"member": "W", "note": "Its record lists doubts.", "r²SCAN": 7.89, "HSE06": 7.97, "dielectric-dependent r²SCAN hybrid": 8.06}]}]}